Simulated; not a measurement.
{"series": "The resistivity of foreign atoms on the Os site of OsAl", "what_changes": "the foreign element", "about": "These values are gathered from the members' own records, and the series may have further members that aren't given here. A pair of members is compared in the methods that have both. The methods disagree on it if two put it in opposite orders, each by more than any stated margin, and it's otherwise too close to tell if one is within that margin. Signs are counted likewise. A percentage is null where the mean size is within the margin. Agreement between methods doesn't show that they're right.", "quantities": [{"quantity": "the added resistivity in the dilute limit, in µΩ·cm per at.%, as a mean over directions", "methods_and_checks": ["The cold residual resistivity of a lone relaxed defect, by plane-wave PAW DFT, with no spin–orbit coupling. This method passed its lab check on elemental metals. The main method differed from the measured residual resistivities of 67 solutes and vacancies, in 12 elemental metals, by 30% on average, where our limit for passing is 35%. The 6 vacancies were off by a factor of 1.6 on average (5 too high), and the 12 solutes in cobalt by a factor of 1.6 on average (11 too low). The worst was a magnetic solute, too low by a factor of 4.9 in r²SCAN, but within a quarter in three other functionals. The main method differed from 6 less certain values, among them Ru's only two, by a factor of 2.3 on average. We found no measurement for Rh, Ir or a compound."], "members": [{"member": "C bound to a vacancy on the Os site", "note": "Spin–orbit coupling, which these values lack, raises the small cell's by 19%.", "r²SCAN": 11.4, "PBEsol": 11.1, "RPBE": 11.5, "LAK": 12.1}, {"member": "N bound to a vacancy on the Os site", "note": "Spin–orbit coupling, which these values lack, raises the small cell's by 18%.", "r²SCAN": 10.9, "PBEsol": 10.6, "RPBE": 10.9, "LAK": 11.5}, {"member": "Cl", "note": "Spin–orbit coupling, which these values lack, raises the small cell's by 18%. Another form lies within 0.04 eV, and may be the real one.", "r²SCAN": 12.0, "PBEsol": 11.5, "RPBE": 11.8, "LAK": 12.5}], "agreement": {"margin": 0.1, "all methods": {"on_each_member's_sign": {"agree": 3, "disagree": 0}, "on_each_pair's_order": {"agree": 3, "disagree": 0}}, "PBEsol against r²SCAN": {"on_each_member's_sign": {"agree": 3, "disagree": 0}, "on_each_pair's_order": {"agree": 3, "disagree": 0}, "mean_difference": -0.367, "mean_absolute_difference_as_percent_of_the_mean_size": 3.2, "mean_absolute_difference_in_changes_between_members_as_percent_of_their_mean_size": 18.2}, "RPBE against r²SCAN": {"on_each_member's_sign": {"agree": 3, "disagree": 0}, "on_each_pair's_order": {"agree": 3, "disagree": 0}, "mean_difference": -0.0333, "mean_absolute_difference_as_percent_of_the_mean_size": 0.9, "mean_absolute_difference_in_changes_between_members_as_percent_of_their_mean_size": 27.3}, "LAK against r²SCAN": {"on_each_member's_sign": {"agree": 3, "disagree": 0}, "on_each_pair's_order": {"agree": 3, "disagree": 0}, "mean_difference": 0.6, "mean_absolute_difference_as_percent_of_the_mean_size": 5.2, "mean_absolute_difference_in_changes_between_members_as_percent_of_their_mean_size": 18.2}}}]}